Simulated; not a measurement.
{"formula": "Mg5FeCl12", "space_group": "C2/m", "property": "orbital make-up of the electronic states", "method": {"name": "r²SCAN+U+rVV10 (U = 2.5 eV on Fe), with Löwdin's projections of the states", "program": "our DFT code", "known_error": "In our tests on eleven compounds of Cr to Ni, VASP's U, which acts on other orbitals than our DFT code's, gave the d states 1 to 9 points more of the valence edge, in one made the lowest empty state another band's, and moved the d states' centre up by up to 0.4 eV and the anion's p down by up to 0.6 in the five where those were compared, while another choice of orbitals often changes a share by 10 to 60% of itself."}, "notes": ["Our DFT code projects the states on free atoms' orbitals, made orthogonal by Löwdin's method, and our own script averages over energy, so counts and shares are approximate.", "A shell's centre is the mean energy of the middle 80% of its filled states, over all its element's atoms, and its marks are the means around their 10% and 90% points. Its count includes its share of the bonds, so a formally empty shell has one too.", "Energies are from the valence-band top, and states are counted down to −12 eV, or −17 for Cl 3p. A shell may have gaps between its marks, so its centre is a mean and needn't be a level. Weight in a distant band can pull a mark far out, and the centre too.", "The U lowers the filled states of the shell that it acts on and raises the empty ones, so these figures depend on its size.", "The shares of the highest filled and the lowest empty state are means over any states that are degenerate with them. Those within 0.3 eV can differ, since a flatter band nearby can outweigh that state.", "The rest of the states lies in shells that aren't named, such as most elements' outer s, or in no orbital, as between the atoms. Most metals' empty p shells aren't projected on, so their neighbours' counts and shares take in part of that weight.", "The remaining notes are on the crystal's structure and ground state.", "In our tests on five chlorides and bromides, the gap in r²SCAN with a U was up to 1.5 eV too narrow.", "r²SCAN+U+rVV10 can choose the wrong magnetic order, or give one to a crystal that really has none."], "caution": "The crystal's structure or ground state is in some doubt; see the notes after the results.", "structure": {"cell": {"a": 6.277, "b": 10.828, "c": 11.849, "beta": 79.83}, "sites": [["Mg", "2a", 0, 0, 0], ["Mg", "4g", 0, 0.3333, 0], ["Mg", "4h", 0, 0.1665, 0.5], ["Fe", "2d", 0, 0.5, 0.5], ["Cl", "4i", 0.1266, 0, 0.6175], ["Cl", "4i", 0.2941, 0, 0.1175], ["Cl", "8j", 0.1272, 0.3343, 0.6175], ["Cl", "8j", 0.2059, 0.1667, 0.8825]], "relaxed_in": "r²SCAN+U+rVV10 (U = 2.5 eV on Fe)", "starting_structure": "a guess, made by putting other elements into another crystal's structure, and relaxing or resizing it with learned potentials"}, "values": {"filled_shells": {"Fe 3d": {"electrons_per_atom": 6.2, "centre_eV": -3.47, "lower_mark_eV": -5.1, "upper_mark_eV": -0.2}, "Cl 3p": {"electrons_per_atom": 5.7, "centre_eV": -2.66, "lower_mark_eV": -4.2, "upper_mark_eV": -1.6}}, "shares_within_0.3_eV_of_the_valence_band_top_percent": {"Fe 3d": 87, "Cl 3p": 12, "the rest": 1}, "shares_within_0.3_eV_of_the_conduction_band_bottom_percent": {"Fe 3d": 93, "Cl 3p": 4, "the rest": 3}, "shares_of_the_highest_filled_state_percent": {"Fe 3d": 83, "Cl 3p": 16, "the rest": 1}, "shares_of_the_lowest_empty_state_percent": {"Fe 3d": 92, "Cl 3p": 3, "the rest": 5}, "other_spins_edge_below_the_valence_band_top_eV": 0.71, "other_spins_edge_above_the_conduction_band_bottom_eV": 1.95, "top_and_bottom_have_opposite_spins": false}, "ground_state": {"method": "r²SCAN+U+rVV10", "program": "our DFT code", "energy_above_hull_meV_per_atom": 1, "magnetic_order": "ferromagnetic", "kind_of_order_is_decided_in_this_method": false}, "notes_on_the_results": {"notes": ["The remaining notes are on the crystal's structure and ground state.", "The magnetic order is undecided, since the lowest states are too close to rank with confidence.", "The gap depends on the order: in r²SCAN+U+rVV10 and on the same k-points, another state, with opposed spins and no net moment, has a gap that is 0.11 eV wider.", "The electrons with a U may settle in several states, and this is the lowest that a search found in this cell."]}, "run_times": {"this_property": ["Our DFT code, r²SCAN+U+rVV10 single point with density of states (18 atoms, 75 k-points, 605-point k-mesh for the density of states, spin-polarised): 92 s on 16 vCPUs (Intel Xeon)."]}}